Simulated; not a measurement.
{"formula": "V3B3C", "space_group": "Cmcm", "property": "optical response and colour of a metal", "method": {"name": "r²SCAN", "program": "dft", "known_error": "In our tests on 21 metals, its reflectance near 633 nm missed the measured one by 4 percentage points in the median, but by 19 to 28 in copper, TiN and AuAl₂, and in an earlier test by 38 in VN."}, "notes": ["The spectrum is that of independent particles, without local fields or spin–orbit coupling. The free electrons' damping isn't calculated, but taken as 0.1 eV. The transitions between bands are smeared by 0.1 eV, and their lifetimes, which would smooth peaks and dips, are left out.", "A reflectance is a flat surface's at normal incidence, and the colour is that of its mirror reflection in daylight. They and ε are means over polarisations. The film is free-standing and has that mean ε, and the sunlight is AM1.5G. The sphere is far smaller than the wavelength, and a value for a range is a mean over photon energy.", "The lowest plasmon is taken as the first energy at which ε₁ rises through zero with an ε₂ under 2, or under 5 if that zero is sharp."], "structure": {"cell": {"a": 3.006, "b": 26.727, "c": 2.957}, "sites": [["V", "4c", 0, 0.0482, 0.25], ["V", "4c", 0, 0.713, 0.25], ["V", "4c", 0, 0.86, 0.25], ["B", "4c", 0, 0.4191, 0.25], ["B", "4c", 0, 0.4838, 0.25], ["B", "4c", 0, 0.6166, 0.25], ["C", "4c", 0, 0.7875, 0.25]], "relaxed_in": "r²SCAN", "starting_structure": "a calculated one from the Open Quantum Materials Database"}, "values": {"unscreened_plasma_energy_of_free_electrons_eV": 3.63, "least_unscreened_plasma_energy_over_polarisations_eV": 2.2, "polarisation_of_plasmon_and_onset": "along c", "lowest_plasmon_eV": null, "interband_onset_eV": null, "reflectance_percent": {"450 nm": 50, "550 nm": 57, "633 nm": 57, "650 nm": 58}, "permittivity_at_633_nm": {"ε1": -0.03, "ε2": 24}, "interband_ε2": {"0.5 eV": 67, "0.75 eV": 50, "1 eV": 34, "1.25 eV": 32, "1.5 eV": 33, "2 eV": 24, "3 eV": 14, "5 eV": 11}, "plasmonic_quality_−ε1/ε2_at_633_nm": 0.0, "colour_CIELAB": {"L*": 80, "a*": -2, "b*": 6, "C*": 6}, "sunlight_absorbed_by_an_opaque_piece_percent": 41, "daylight_through_a_10_nm_film_percent": 20, "width_of_hyperbolic_range_eV": 0.0, "absorption_of_a_small_sphere_in_water_um2_per_um3": {"400 to 700 nm": 14, "700 to 1350 nm": 4.3}, "mean_interband_ε2_from_800_to_2500_nm": 41}, "ground_state": {"method": "r²SCAN", "program": "dft", "energy_above_hull_meV_per_atom": 21, "magnetic_order": "none"}, "notes_on_the_results": {"notes": ["The free electrons' plasma energy is 3.63 eV (4.1 along a, 2.2 along b and 4.2 along c). The plasmon is given for light polarised along c, where the crystal conducts best. That polarisation's ε₁ first rises through zero at 1.30 eV, but with an ε₂ of 25 that is too damped to count as a plasmon. That polarisation has no plasmon up to 24 eV.", "For light polarised along c, the ε₂ of the transitions between bands is already over 1 at 0.3 eV, the lowest energy that is looked at, so no onset is given.", "At 633 nm, by axis, ε is −0.96 + 23i along a, 0.81 + 26i along b and 0.06 + 24i along c.", "The absorption of a small sphere of it in water has no strong, clear peak between 0.5 and 5 eV, but rises to 40 μm² per μm³ by 5 eV. The sphere's plasmon needs ε₁ near −3.5 and a small ε₂.", "From 0.3 eV, the lowest energy that is looked at, to 1.30 eV, ε₁ is negative for one polarisation and positive for another, and that is the widest of several such stretches. But to count as hyperbolic it has to be larger in size than ε₂ in both, and no such range is 0.05 eV wide. Within that stretch it comes nearest at 1.10 eV, where ε is 4.8 + 32i along a, 8.3 + 35i along b and −7.0 + 31i along c."]}, "run_times": {"this_property": ["r²SCAN single point with independent-particle optics (14 atoms, 484 k-points, 128 bands, k·p interpolation between the k-points): 2.2 min on 4 vCPUs (AMD EPYC)."]}}